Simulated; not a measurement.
{"formula": "MgHg2CdTe4", "space_group": "I-42m", "property": "point defect", "of": {"defect": "Cd on Hg's site"}, "method": {"name": "r²SCAN+rVV10 supercell at one k-point, searched from several starting structures in PBEsol, corrected for its size, and set against HSE06's band edges", "program": "VASP 6.6.1, with our DFT code for the band edges and the permittivity, and pydefect 0.10.1 for the correction", "known_error": "This sort of defect wasn't checked systematically, but donors' levels deeper than 0.1 eV were 0.4 eV from measured ones on average, and anion vacancies' 0.6 eV; formation energies were 0.5 eV off for Schottky and Frenkel pairs, nearly all in halides, and a like calculation of neutral oxygen vacancies was 0.8 eV off."}, "notes": ["Charges from +2 to −2 were calculated, in a supercell of 48 atoms whose images lie 12.2 Å apart. There, at one mean-value k-point, away from Γ, VASP relaxed 16 defect structures with PBEsol, and then, with r²SCAN+rVV10, the best at each charge that the defect held. A relaxation stops, often at its first step in the second functional, once it is predicted to gain under 4 meV more in the first or 8 meV in the second, and that gain is counted. One that runs out of steps may have up to 50 meV left. The size correction (after Kumagai and Oba) uses a static permittivity of 13.0 to 15.5 by axis.", "An electron that might trap itself beside it wasn't sought. Only the nearest neighbours are listed, so longer bonds may be left out.", "The remaining notes are on the crystal's structure and ground state.", "The ground state's two gaps alone don't show whether spin–orbit coupling has inverted the bands.", "Without spin–orbit coupling, a narrow gap in r²SCAN+rVV10 of a compound of Sb, Te, Hg or Tl can be too wide as well as too narrow.", "With spin–orbit coupling a gap in r²SCAN+rVV10 is usually too narrow, unless the bands are inverted, so it needn't be nearer the real one than the gap without."], "values": {"host_band_gap_eV": 1.11, "stable_charges": [0], "transition_levels": [], "formation_energy_with_fermi_level_at_valence_band_top_eV": {"+2": 0.72, "0": -0.02}, "formation_energy_with_fermi_level_in_mid_gap_eV": -0.02, "growth_for_these_energies": {"favours_the_defect": "most", "chemical_potentials_from_elements_at_0_K_eV": {"Cd": -0.71, "Hg": 0.0}, "in_equilibrium_with": ["the phases into which the crystal would decompose, in its place", "solid CdTe from the Materials Project", "solid HgTe from the Materials Project"]}}, "structure": {"cell": {"a": 6.513, "c": 12.954}, "sites": [["Mg", "2a", 0, 0, 0], ["Hg", "4d", 0, 0.5, 0.25], ["Cd", "2b", 0, 0, 0.5], ["Te", "8i", 0.2475, 0.2475, 0.1231]], "relaxed_in": "r²SCAN+rVV10", "starting_structure": "a calculated one from the Alexandria database"}, "ground_state": {"method": "r²SCAN+rVV10", "program": "our DFT code", "energy_above_hull_meV_per_atom": 11, "magnetic_order": "none"}, "notes_on_the_results": {"notes": ["Aligned by the mean electrostatic potential, HSE06's valence-band top lies 0.22 eV below r²SCAN+rVV10's, and its conduction-band bottom 0.18 eV above r²SCAN+rVV10's, whose gap is 0.71 eV with the supercell's settings. These values leave out spin–orbit coupling, which narrows the ground state's gap by 0.24 eV. Unless it is said below, a deep level stays put while those edges move, so its depth changes by that edge's shift.", "The defect is neutral at every Fermi level, with no level in the gap. No positive state was found to be stable in the gap (though the crossing (+2/0) lies only 0.37 eV inside the valence band).", "At a charge of 0, it has 4 Te at 2.83 Å, where Hg had 4 Te at 2.83 Å.", "At a charge of +2 it or the atoms near it can rearrange, but the best such structure that was found misses being stable by 0.74 eV where it comes nearest: it has 4 Te at 2.71 to 2.96 Å, where Hg had 4 Te at 2.83 Å, and lies 0.8 Å off the site, and 2 Te atoms have moved 0.9 Å off their sites, and two Te have formed a bond of 2.87 Å.", "These energies put the crystal 11 meV per atom above its competing phases of other formulas, which is within the functional's error, so it is taken as level with them, which narrows the chemical potentials' range or fixes them.", "When neutral it costs about nothing, so it mixes freely with the host."]}, "run_times": {"this_property": ["Our DFT code, r²SCAN single point, 2 runs (8 atoms): 9 s (32 k-points) and 15 s (147 k-points) on 4 vCPUs (AMD EPYC).", "Our DFT code, r²SCAN single point with band energies, 3 runs (8 atoms, 75 k-points): from 11 s (bands at 3 k-points) to 27 s (bands at 61 k-points) on 4 vCPUs (AMD EPYC), summing to 50 s.", "Our DFT code, HSE06 single point (8 atoms, 75 k-points): 44 s on 16 vCPUs (AMD EPYC).", "Our DFT code, r²SCAN DFPT Γ-point phonons, permittivity and Born charges with their ground state (8 atoms, 147 k-points, further k-points of its own for the field's response): 89 s on 16 vCPUs (AMD EPYC).", "pydefect, finite-size charge corrections, 13 runs: 2 to 3 s each on 4 vCPUs (Intel Xeon), summing to 31 s.", "Its runs, timed or not, include those on the perfect crystal, and any on an element, but not those behind its hull of competing phases."]}}